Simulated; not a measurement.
{"formula": "Ge4Sb2Te7", "space_group": "R-3m", "property": "phonon spectrum", "method": {"name": "harmonic phonons by finite displacements in r²SCAN+rVV10", "program": "Our DFT code for the forces and phonopy 4.13 for the interpolation, with our own scripts for the force constants and sums", "known_error": "In our tests of r²SCAN, 11 of 136 crystals with a measured structure had an imaginary mode, and in 7 crystals whose lowest mode was at 20i to 73i cm⁻¹, VASP's lay within 9 cm⁻¹ of it."}, "notes": ["The force constants are from frozen waves at 4 distinct wavevectors, on a superlattice that is at least 8 Å across. One 10.5 Å across wasn't run, since it might have passed our limits on one calculation's memory, time or number of runs.", "The band gap in r²SCAN+rVV10 is too small for Born charges, so the LO–TO splitting is left out near Γ, and the top of each band of modes may be too low. So may the highest frequency, and any gap between the bands may be too wide or not be real.", "The zone's boundary is listed only where a wave doubles the cell.", "The dispersion's lines are in the reciprocal axes of the conventional cell, and run from Γ up to the wave that doubles the primitive cell. A point with * is interpolated, which is least sure for the lowest branches, and can make a real mode imaginary. On a superlattice under 10 Å across, a low mode with * can be off by half or more, as one was in our test of HfVGe. Without the LO–TO splitting, its longitudinal modes may be too low at ζ = 0, and any interpolated point is less sure.", "A negative frequency is an imaginary one.", "Wavevectors q are in the reciprocal axes of the conventional cell.", "The values leave out spin–orbit coupling.", "The remaining notes are on the crystal's structure and ground state.", "The ground state's two gaps alone don't show whether spin–orbit coupling has inverted the bands.", "Without spin–orbit coupling, a narrow gap in r²SCAN+rVV10 of a compound of Sb, Te, Hg or Tl can be too wide as well as too narrow.", "With spin–orbit coupling a gap in r²SCAN+rVV10 is usually too narrow, unless the bands are inverted, so it needn't be nearer the real one than the gap without."], "caution": "Some of these results are doubtful; see the notes after them.", "values": {"has_imaginary_modes": true, "most_imaginary_frequency_cm-1": -80, "most_imaginary_at": "Γ", "highest_frequency_cm-1": 175, "optical_frequencies_at_gamma_cm-1": [-80, -80, 19, 19, 34, 37, 37, 50, 53, 53, 69, 69, 72, 72, 76, 87, 90, 90, 93, 93, 101, 109, 109, 111, 111, 112, 116, 116, 117, 117, 121, 154, 160, 163, 173, 174], "frequencies_at_zone_boundary_cm-1": {"q = (0, 0, 3/2)": [-74, -74, 12, 12, 16, 16, 16, 26, 38, 38, 49, 49, 55, 61, 61, 73, 73, 74, 90, 90, 96, 99, 99, 108, 108, 109, 109, 112, 116, 116, 117, 117, 120, 139, 153, 162, 163, 174, 174], "q = (1/2, 0, 1/2)": [-29, -17, 38, 42, 45, 53, 53, 64, 65, 71, 71, 72, 73, 75, 76, 79, 83, 83, 87, 91, 93, 95, 97, 97, 98, 101, 105, 107, 107, 108, 109, 112, 114, 117, 118, 135, 152, 159, 163], "q = (0, 1/2, 1)": [-29, -17, 36, 41, 46, 55, 56, 61, 61, 71, 71, 72, 73, 74, 81, 82, 83, 86, 87, 90, 92, 93, 94, 97, 97, 99, 104, 107, 108, 109, 109, 111, 113, 117, 118, 137, 152, 159, 163]}, "dispersion_cm-1": {"(ζ, 0, 0)": {"ζ = 0": [-80, -80, 0, 0, 0, 19, 19, 34, 37, 37, 50, 53, 53, 69, 69, 72, 72, 76, 87, 90, 90, 93, 93, 101, 109, 109, 111, 111, 112, 116, 116, 117, 117, 121, 154, 160, 163, 173, 174], "ζ = 3/4*": [37, 41, 47, 48, 53, 60, 62, 64, 65, 66, 69, 69, 73, 74, 76, 82, 85, 85, 87, 92, 94, 94, 96, 96, 100, 102, 102, 103, 103, 108, 112, 119, 121, 122, 126, 131, 140, 151, 154], "ζ = 3/2": [-29, -17, 36, 41, 46, 55, 56, 61, 61, 71, 71, 72, 73, 74, 81, 82, 83, 86, 87, 90, 92, 93, 94, 97, 97, 99, 104, 107, 108, 109, 109, 111, 113, 117, 118, 137, 152, 159, 163]}, "(ζ, ζ, 0)": {"ζ = 0": [-80, -80, 0, 0, 0, 19, 19, 34, 37, 37, 50, 53, 53, 69, 69, 72, 72, 76, 87, 90, 90, 93, 93, 101, 109, 109, 111, 111, 112, 116, 116, 117, 117, 121, 154, 160, 163, 173, 174], "ζ = 1/3*": [47, 48, 58, 61, 62, 63, 63, 65, 81, 82, 82, 82, 82, 89, 89, 90, 91, 91, 96, 96, 96, 97, 97, 97, 98, 98, 101, 107, 108, 108, 110, 110, 112, 113, 113, 115, 115, 131, 131], "ζ = 1/2": [-29, -17, 36, 41, 46, 55, 56, 61, 61, 71, 71, 72, 73, 74, 81, 82, 83, 86, 87, 90, 92, 93, 94, 97, 97, 99, 104, 107, 108, 109, 109, 111, 113, 117, 118, 137, 152, 159, 163]}, "(0, 0, ζ)": {"ζ = 0": [-80, -80, 0, 0, 0, 19, 19, 34, 37, 37, 50, 53, 53, 69, 69, 72, 72, 76, 87, 90, 90, 93, 93, 101, 109, 109, 111, 111, 112, 116, 116, 117, 117, 121, 154, 160, 163, 173, 174], "ζ = 3/4*": [-77, -77, 7, 7, 10, 18, 18, 30, 38, 38, 51, 51, 53, 65, 65, 73, 73, 75, 90, 90, 95, 96, 96, 109, 109, 110, 110, 110, 116, 116, 117, 117, 117, 121, 155, 161, 164, 173, 175], "ζ = 3/2": [-74, -74, 12, 12, 16, 16, 16, 26, 38, 38, 49, 49, 55, 61, 61, 73, 73, 74, 90, 90, 96, 99, 99, 108, 108, 109, 109, 112, 116, 116, 117, 117, 120, 139, 153, 162, 163, 174, 174]}}, "density_of_states": {"bin_width_cm-1": 10, "percent_of_modes": [0, 0, 1, 3, 5, 6, 9, 12, 12, 16, 15, 8, 4, 3, 3, 2, 1, 0], "percent_imaginary": 0.9}, "mean_frequency_cm-1": null, "zero_point_energy_meV_per_atom": null, "vibrational_entropy_J_per_K_mol_atoms": null, "isochoric_heat_capacity_J_per_K_mol_atoms": null}, "structure": {"cell": {"a": 4.23, "c": 72.338}, "sites": [["Ge", "6c", 0, 0, 0.0708], ["Ge", "6c", 0, 0, 0.3098], ["Sb", "6c", 0, 0, 0.4553], ["Te", "3a", 0, 0, 0], ["Te", "6c", 0, 0, 0.1456], ["Te", "6c", 0, 0, 0.2394], ["Te", "6c", 0, 0, 0.3804]], "relaxed_in": "r²SCAN+rVV10", "starting_structure": "a calculated one, made by putting other elements into a structure from the Materials Project or the Crystallography Open Database and relaxing it with the learned potential PET-OMat"}, "ground_state": {"method": "r²SCAN+rVV10", "program": "our DFT code", "energy_above_hull_meV_per_atom": 27, "magnetic_order": "none"}, "notes_on_the_results": {"notes": ["With so small a gap the electrons are smeared by 0.15 eV, as a metal's are, which can put some of them across it.", "There are imaginary modes at 4 of the 4 wavevectors that were calculated. The lowest calculated mode is 80i cm⁻¹ at Γ. It has 62% of its kinetic energy on Ge and 33% on Te, and moves the atoms mostly perpendicular to c. Ge moves furthest. So the crystal would distort at 0 K, unless zero-point motion prevents it. Heat can make such a structure stable, which harmonic phonons can't show.", "The sums over the modes don't count as values, since they need every mode to be real. With every imaginary mode, which is 0.9% of all, taken as a real one of the same size, the sums over the zone give a mean frequency of 90 cm⁻¹, a zero-point energy of 16.7 meV per atom, and at 298 K an entropy of 47.6 and a heat capacity of 24.5 J/(K·mol of atoms)."]}, "run_times": {"this_property": ["Our DFT code, r²SCAN+rVV10 single point, 50 runs: from 16 s (13 atoms, 392 k-points) to 5.2 min (26 atoms, 196 k-points) on 16 vCPUs, summing to 99 min.", "phonopy, phonon spectrum and thermal properties from given force constants (13 atoms): 2 s on 4 vCPUs (AMD EPYC).", "phonopy, phonon density of states from given force constants (13 atoms): 2 s on 4 vCPUs (AMD EPYC).", "phonopy, phonon dispersion from given force constants (13 atoms): 1 s on 4 vCPUs (AMD EPYC).", "Together these used 27 vCPU-hours."]}}